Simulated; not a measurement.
{"formula": "Fe2Mo3O8", "space_group": "P6_3mc", "property": "relaxed structure and ground state", "method": {"name": "rev-vdW-DF2", "program": "VASP 6.6.1", "in_general": "The crystal is relaxed with density functional theory in VASP, a plane-wave PAW code, using rev-vdW-DF2, a nonlocal van der Waals functional, with spin. DFT starts from a learned potential's guess (PET-MAD or PET-OMat) where that lies near the starting structure, and from the starting structure too where the guess goes far. A few collinear magnetic orders are tried wherever a moment survives, and the relaxation keeps the starting symmetry unless such an order lowers it. All this is at 0 K, for perfectly ordered crystals, without zero-point energy, spin–orbit coupling or a Hubbard U. VASP gives the energies, forces and stresses, and our own optimiser moves the atoms and the cell, with the stress corrected for the finite cutoff.", "caveats": ["This functional's exchange is a GGA's, which makes a magnetic insulator's gap far too narrow, or closes it. In our test rev-vdW-DF2 gave NiCl₂ 1.0 eV, where HSE06 gave 4.2.", "The ground state's runs didn't search the filling of the open d or f shell, so a state of lower energy, perhaps with a gap, may have been missed."]}, "notes": ["This functional's exchange is a GGA's, which makes a magnetic insulator's gap far too narrow, or closes it. In our test rev-vdW-DF2 gave NiCl₂ 1.0 eV, where HSE06 gave 4.2."], "structure": {"cell": {"a": 5.791, "c": 9.842}, "sites": [["Fe", "2b", "1/3", "2/3", 0], ["Fe", "2b", "1/3", "2/3", 0.4265], ["Mo", "6c", 0.1453, 0.8547, 0.6964], ["O", "2a", 0, 0, 0.0532], ["O", "2b", "1/3", "2/3", 0.8009], ["O", "6c", 0.1692, 0.8308, 0.316], ["O", "6c", 0.4898, 0.5102, 0.5771]], "relaxed_in": "rev-vdW-DF2", "starting_structure": "a measured one from the Crystallography Open Database", "before_relaxation": {"space_group": "P6_3mc", "cell": {"a": 5.781, "c": 10.06}, "sites": [["Fe", "2b", "1/3", "2/3", 0], ["Fe", "2b", "1/3", "2/3", 0.4384], ["Mo", "6c", 0.146, 0.854, 0.7004], ["O", "2a", 0, 0, 0.0581], ["O", "2b", "1/3", "2/3", 0.8018], ["O", "6c", 0.1665, 0.8335, 0.3152], ["O", "6c", 0.4872, 0.5128, 0.5859]]}}, "values": {"volume_Å3_per_atom": 10.99, "density_g_per_cm3": 6.13, "formation_energy_eV_per_atom": -1.786, "band_gap_eV": 0.0, "magnetic_order": "antiferromagnetic", "net_spin_moment_μB_per_formula_unit": 0.0, "largest_atomic_spin_moment_μB": 3.28}, "measured": ["Measured at an unlisted temperature: a = 5.781 Å and c = 10.060 Å (Kanazawa and Sasaki, Acta Crystallographica C, 1986; COD 9007714). The relaxed volume is 1.8% smaller. In the measured cell, the relaxed fractional coordinates put every atom within 0.08 Å of its measured place."], "notes_on_the_results": {"notes": ["Relaxed Fe₂Mo₃O₈: space group P6_3mc, 26 atoms in the primitive cell, 10.99 Å³ per atom, 6.13 g/cm³", "Neighbours: Fe1 has 4 O (3 at 1.93 and 1 at 1.96 Å) [FeO₄ tetrahedron, angles 106 to 113°]. Fe2 has 6 O (3 at 1.97 and 3 at 2.16 Å) [FeO₆ octahedron, angles 78 to 94°]. Mo has 6 O at 1.98 to 2.15 Å and 2 Mo at 2.52 Å [MoO₆ octahedron, angles 79 to 101°]. O1 has 3 Mo at 2.03 Å. O2 has 1 Fe at 1.96 Å and 3 Mo at 2.15 Å. O3 has 1 Fe at 1.97 Å and 2 Mo at 1.98 Å. O4 has 2 Fe at 1.93 and 2.16 Å and 2 Mo at 2.11 Å. The shortest Fe–Mo distance is 3.26 Å and Fe–Fe 3.42 Å.", "DFT ends in this structure both from the starting structure and from a learned potential's guess.", "Formation energy: −1.786 eV per atom, from ferromagnetic bcc Fe (space group Im-3m), bcc Mo (space group Im-3m) and O₂ molecules.", "Magnetism: antiferromagnetic, with no net moment. Spins are opposed in all of the Fe1–Fe2 pairs at 3.42 Å and in none at 4.20 Å. The spins form alternating (100) layers, 1.7 to 3.3 Å apart. The moments within atomic spheres, whose radii are about 0.4 of each atom's shortest bond and so grow with it, are Fe1 ±3.23, Fe2 ±3.28, Mo ±0.06, O2 ±0.06, O3 ±0.04, O4 ±0.05 μB.", "This is the lowest state found from 17 collinear starts. On the structure relaxed from parallel spins, rougher runs with fewer k-points give the states these energies in meV per Fe, by the share of pairs that are opposed: this order (all of Fe1–Fe2 at 3.41 Å, none at 4.26 Å and all of Fe1–Fe1 at 5.98 Å), −3.7; parallel, 0; half of Fe1–Fe2 at 3.41 Å, half at 4.26 Å and none of Fe1–Fe1 at 5.98 Å, +1.2. With each relaxed and with the full k-points, this state lies 13.0 meV per Fe below parallel spins. The list leaves out further states, from +1.7 up.", "The Fe ions lie on a symmetry axis with their d level partly filled. Uniform strains that split it led to no clearly lower state, but no run started from a Jahn–Teller distortion that alternates from ion to ion. So rev-vdW-DF2 could have missed a gap that needs such a distortion, or an order of the orbitals or charges.", "Band gap (rev-vdW-DF2): none, or under 0.05 eV, as the valence and conduction bands touch or nearly do. The density of states at the Fermi level, averaged over about 0.1 eV, is 0.84 per eV per atom."]}, "run_times": {"this_calculation": ["VASP, rev-vdW-DF2 single point, 28 runs: from 2.1 min (26 atoms, 75 k-points, light settings) to 80 min (26 atoms, 18 k-points, spin-polarised, light settings) on 32 vCPUs, summing to 5.8 h.", "The learned potential PET-OMat, finite-difference Hessian to precondition DFT's relaxation, 10 runs (26 atoms): 9 to 15 s each on 4 vCPUs, summing to 2.1 min.", "VASP, rev-vdW-DF2 relaxation, 10 runs (26 atoms, spin-polarised): from 19 min (75 k-points, 5 steps) to 1.7 h (100 k-points, 17 steps) on 32 vCPUs, summing to 7.9 h.", "VASP, rev-vdW-DF2 single point with band energies (26 atoms, 196 k-points, bands at 78 k-points, spin-polarised): 37 min on 32 vCPUs (AMD EPYC).", "Together these used 455 vCPU-hours."]}}